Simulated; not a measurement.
{"formula": "LiB3O5", "space_group": "Pna2_1", "property": "the gap and the moments in a hybrid functional", "method": {"name": "a hybrid functional, starting from the crystal as relaxed in r²SCAN", "program": "dft", "settings": {"hybrid": "r2SCAN0"}, "run_in": "r²SCAN0", "as_run": ["The DFT code calculated the crystal as relaxed in r²SCAN, with no atom moved, in r²SCAN0, which has 25% exact exchange at every range, with the rest of exchange and correlation from r²SCAN."], "in_general": "Bands and any moments are made self-consistent in the hybrid from the ground state's magnetic order, with atoms held and without spin–orbit coupling. The less a crystal screens, the more exact exchange it needs. In our tests against 125 nonmagnetic solids' measured gaps, HSE06 was mostly nearer where PBE0 gave under 5 eV, which averaged 0.5 too wide. PBE0 was nearer above. Beyond 6.5 eV both fell short. The DFT code gives the levels and the moments, and our own scripts find the band edges among them."}, "notes": ["The DFT code calculated the crystal as relaxed in r²SCAN, with no atom moved, in r²SCAN0, which has 25% exact exchange at every range, with the rest of exchange and correlation from r²SCAN."], "structure": {"cell": {"a": 8.384, "b": 7.346, "c": 5.188}, "sites": [["Li", "4a", 0.0826, 0.0684, 0], ["B", "4a", 0.0093, 0.6647, 0.1367], ["B", "4a", 0.1576, 0.7486, 0.7589], ["B", "4a", 0.1949, 0.4422, 0.9405], ["O", "4a", 0.0589, 0.7986, 0.9628], ["O", "4a", 0.0853, 0.5032, 0.141], ["O", "4a", 0.1164, 0.2941, 0.7932], ["O", "4a", 0.1601, 0.8733, 0.5635], ["O", "4a", 0.2405, 0.5901, 0.7595]], "relaxed_in": "r²SCAN", "starting_structure": "a measured one from the Crystallography Open Database"}, "values": {"band_gap_by_r²SCAN0_in_eV": 9.47}, "notes_on_the_results": {"notes": ["Band gap (r²SCAN0): 9.47 eV, direct, at Γ. r²SCAN's own gap is 7.16 eV, and direct."]}, "run_times": {"this_calculation": ["r²SCAN0 single point with band energies (36 atoms, 24 k-points, bands at 4 k-points): 69 s on 16 vCPUs (AMD EPYC)."]}}